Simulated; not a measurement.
{"formula": "Ca2GeSe4", "space_group": "Pnma", "property": "electric field gradients and quadrupole couplings", "method": {"name": "r²SCAN+rVV10", "program": "dft", "known_error": "In our tests on 74 crystals, 83 quadrupole couplings of various elements lay typically 10% from the measured ones, and within 25% four times in five, though small ones can be far off."}, "notes": ["The gradients are for atoms at rest. Vzz is the tensor's principal value of largest size. A coupling is the size of eQVzz/h, for the isotope's tabulated quadrupole moment Q (Stone, IAEA, INDC(NDS)-0833, 2021). A site's number counts its element's sites in the structure's order.", "The remaining notes are on the crystal's structure and ground state.", "The gap in r²SCAN+rVV10 is typically 20 to 30% too narrow, by our tests."], "caution": "The crystal's structure or ground state is in some doubt; see the notes after the results.", "structure": {"cell": {"a": 14.154, "b": 8.543, "c": 6.61}, "sites": [["Ca", "4a", 0, 0, 0], ["Ca", "4c", 0.2272, 0.25, 0.4786], ["Ge", "4c", 0.4077, 0.25, 0.9027], ["Se", "4c", 0.0622, 0.25, 0.7356], ["Se", "4c", 0.408, 0.25, 0.2557], ["Se", "8d", 0.1713, 0.5343, 0.2533]], "relaxed_in": "r²SCAN+rVV10", "starting_structure": "a guess, made by putting other elements into another crystal's structure, and relaxing or resizing it with learned potentials"}, "values": {"sites": {"Ca1": {"Vzz_1e21_V_per_m2": -1.2, "asymmetry": 0.65, "Vzz_axis": "at 21° to its shortest bond (to Se)", "isotope": "43Ca", "quadrupole_coupling_size_MHz": 1.19, "highest_NQR_line_MHz": 0.243}, "Ca2": {"Vzz_1e21_V_per_m2": 1.08, "asymmetry": 0.2, "Vzz_axis": "at 79° to its shortest bond (to Se)", "isotope": "43Ca", "quadrupole_coupling_size_MHz": 1.07, "highest_NQR_line_MHz": 0.228}, "Ge": {"Vzz_1e21_V_per_m2": -1.18, "asymmetry": 0.09, "isotope": "73Ge", "quadrupole_coupling_size_MHz": 5.62, "highest_NQR_line_MHz": 0.935}, "Se1": {"Vzz_1e21_V_per_m2": 34.0, "asymmetry": 0.14}, "Se2": {"Vzz_1e21_V_per_m2": 36.5, "asymmetry": 0.09}, "Se3": {"Vzz_1e21_V_per_m2": 34.3, "asymmetry": 0.05}}}, "ground_state": {"method": "r²SCAN+rVV10", "program": "dft", "energy_above_hull_meV_per_atom": 20, "magnetic_order": "none"}, "notes_on_the_results": {"notes": ["The remaining notes are on the crystal's structure and ground state.", "Learned potentials relaxed some other structures of this formula and put them higher, and DFT didn't calculate them, so one may still be lower."]}, "run_times": {"this_property": ["r²SCAN+rVV10 single point with electric field gradients (28 atoms, 48 k-points): 30 s on 16 vCPUs (AMD EPYC)."]}}